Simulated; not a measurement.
{"formula": "Ca4TbO(BO3)3", "space_group": "Cm", "property": "lattice thermal conductivity", "of": {"temperature_K": 600}, "method": {"name": "the phonons' Boltzmann equation with three-phonon, four-phonon and isotope scattering, and wave-like tunnelling between branches, on forces from r²SCAN", "program": "Our DFT code, phono3py 4.13 and FourPhonon 1.3, with our own scripts for the force constants", "known_error": "In our tests near 300 K, some in PBEsol, crystals that were too anharmonic for this method or had imaginary modes came out at 0.3 to 4 times the measured value."}, "notes": ["The crystal is taken as perfectly ordered, and any mixing of its elements on one kind of site, as in a solid solution, would usually lower the conductivity, and greatly if their masses differ widely.", "An element's sites are numbered in the order in which the structure lists them.", "Wavevectors q are in the reciprocal axes of the conventional cell.", "Our tests of these vibrations against measurement had no crystal with a partly filled 4f shell in the core.", "The remaining notes are on the crystal's structure and ground state.", "Tb is calculated as trivalent, with its 4f electrons held in the core, so their moment and levels are left out. Its PAW file is pslibrary's, regenerated with an added f projector that was set by agreement with VASP.", "Tb's filled 4f level can really lie above the anions' bands, and narrow the gap greatly.", "The gap in r²SCAN is usually too narrow, unless a real 4f level lies inside it."], "caution": "Some of these results are doubtful; see the notes after them.", "structure": {"cell": {"a": 8.064, "b": 15.968, "c": 3.536, "beta": 101.28}, "sites": [["Ca", "4b", 0, 0.1122, 0], ["Ca", "4b", 0.1215, 0.3171, 0.3268], ["Tb", "2a", 0.3605, 0, 0.6739], ["B", "2a", 0.7324, 0, 0.3723], ["B", "4b", 0.309, 0.1938, 0.7545], ["O", "2a", 0.1879, 0, 0.0945], ["O", "2a", 0.5581, 0, 0.2757], ["O", "4b", 0.1508, 0.1722, 0.5574], ["O", "4b", 0.3188, 0.4252, 0.4205], ["O", "4b", 0.3298, 0.2683, 0.9521], ["O", "4b", 0.4458, 0.1414, 0.75]], "relaxed_in": "r²SCAN", "starting_structure": "a calculated one from the Open Quantum Materials Database"}, "values": {"conductivity_W_per_m_K": null}, "ground_state": {"method": "r²SCAN", "program": "our DFT code", "energy_above_hull_meV_per_atom": 2, "magnetic_order_without_4f_moments": "none"}, "notes_on_the_results": {"notes": ["The conductivity isn't settled, since at 600 K the calculated widths of its phonons are on average 15.0% of their frequencies, and we trust this perturbation theory only up to 8%. Without four-phonon scattering, whose calculated rates are unsure once they are so high, the mean width would be 7.5%. The fitted force constants give no imaginary phonon.", "The solution itself came to 1.15 W/(m K), as a mean over directions. That and the figures below may be far off, and count as no values. In our tests, crystals that were too anharmonic mostly came out at 0.4 to 0.9 times their measured conductivities, but CuI at 4 times. The force constants were fitted to the forces in 142 randomly displaced supercells, with Born charges found by perturbation theory in our DFT code with r²SCAN.", "By direction, the solution came to 1.12 W/(m K) along a, 1.14 along b and 1.18 along c, and its principal values are 1.10, 1.14 and 1.22. The lowest lies 23° from a.", "The heat capacity is 2.91 MJ/(m³ K). In displacements as large as classical thermal motion's, the cubic forces are 20% of the harmonic ones. The strongest bonds set that figure, which says little of a loosely held atom. Over all the modes, most of which carry little heat, the phonons' widths are on average 15.0% of their frequencies, and would be 7.5% without four-phonon scattering. Four-phonon collisions make 38% of the scattering of those that carry the heat.", "Half of the heat is carried by phonons below 91 cm⁻¹, and nine tenths below 427, in a spectrum that reaches 1360 and whose widest gap runs from 951 to 1231. Half is carried by free paths of over 0.95 nm, in modes that hold 1.6% of the heat capacity. Half is carried by phonons that are faster than 2.7 km/s, and half by those that live longer than 0.35 ps. These medians follow whichever modes still carry the heat, so more scattering can raise them.", "By frequency, in steps of 100 cm⁻¹ from zero, the shares of the heat are 53, 19, 10, 6, 7, 0 and 0%, with 5% above 700. By branch, counted from the lowest at each wavevector, the first 6 carry 12, 24, 6, 12, 3 and 3%, and the other 48 together 42%.", "These are the 8 modes with the largest shares of the heat on this mesh of 390 wavevectors, each with its number of equivalent wavevectors, its frequency, speed and lifetime, and their joint share: branch 2 at q = (0, 0, 1/13), ×2, 27 cm⁻¹, 3.6 km/s, 6.8 ps, 3.9%; branch 1 at q = (0, 1/3, 0), ×2, 19 cm⁻¹, 2.7 km/s, 11 ps, 3.3%; branch 2 at q = (0, 1/3, 0), ×2, 28 cm⁻¹, 4.0 km/s, 5.1 ps, 3.3%; branch 2 at q = (0, 1/3, 1/13), ×4, 37 cm⁻¹, 3.4 km/s, 3.4 ps, 2.9%; branch 4 at q = (1/5, 0, 0), ×2, 58 cm⁻¹, 6.4 km/s, 1.3 ps, 2.7%; branch 4 at q = (1/5, 0, −1/13), ×2, 65 cm⁻¹, 5.7 km/s, 1.7 ps, 2.6%; branch 1 at q = (0, 1/3, 1/13), ×4, 36 cm⁻¹, 3.4 km/s, 2.1 ps, 1.9%; branch 2 at q = (1/5, 1/3, −1/13), ×4, 45 cm⁻¹, 3.4 km/s, 2.0 ps, 1.8%. The modes nearest Γ also stand for the longer waves that the mesh misses, so their shares, and those of the lowest frequencies, depend on the mesh. The four-phonon rates are sampled at random, so the lifetime and share of a mode that is scattered mostly that way can be far off.", "It would be 37% higher without four-phonon scattering, 3% higher with one isotope of each element, and the same by relaxation times, which treat every collision as resisting the flow. Tunnelling between modes gives 67% of it, or 0.77 W/(m K), which is left out of the shares of the heat above. Our own correction for the longest sound waves, which phono3py's mesh samples poorly, gives 4% of the conductivity. In grains of 100 nm, whose walls scatter every phonon, it is 1.13 W/(m K), or 98% as much. That includes 0.77 W/(m K) of tunnelling, which was calculated again with the walls' scattering added to the modes' widths. Of the heat in those grains, tunnelling aside, half is carried below 96 cm⁻¹ and nine tenths below 428, and the lowest three branches carry 39%. With tunnelling, the conductivity within such a grain is 1.11 W/(m K) along a, 1.12 along b and 1.16 along c. Tunnelling isn't calculated again for the mean values without four-phonon scattering and with one isotope of each element, but is held at 0.77 W/(m K).", "By the fitted force constants, the lowest optical mode at Γ is 51 cm⁻¹, with 48% of its kinetic energy on O (17% on O3 and 13% on O5), 29% on Ca (20% on Ca2) and 23% on Tb; and the lowest mode of the waves that double the cell, at q = (1/2, 1/2, 0), is 44 cm⁻¹, with 42% of its kinetic energy on Tb, 38% on O (11% on O5 and 11% on O2) and 19% on Ca (13% on Ca2). A mode can be low because its atoms are heavy, so these shares needn't show which atom is held most loosely.", "At 600 K its phonons are strongly damped. Heat then also shifts their frequencies, which is left out, and can change the value by a third or more. The 4f levels of Tb, which scatter phonons and hold heat in a real crystal, are left out.", "A separate calculation of its harmonic spectrum, by frozen waves, found no imaginary mode at its own wavevectors."]}, "run_times": {"this_property": ["Drawing of randomly displaced supercells: 2 s on 4 vCPUs (AMD EPYC).", "Our DFT code, r²SCAN single point, 132 runs: from 7 s (54 atoms, 2×2×2 k-mesh) to 24 s (72 atoms, 2×2×2 k-mesh) on 16 vCPUs, summing to 24 min.", "Our DFT code, r²SCAN single point, 14 runs: from 12 s (54 atoms, 4 k-points) to 23 s (90 atoms, 2 k-points) on 4 vCPUs (AMD EPYC), summing to 4.3 min.", "Our DFT code, r²SCAN DFPT permittivity and Born charges with their ground state (18 atoms, 48 k-points): 79 s on 16 vCPUs (AMD EPYC).", "phono3py and FourPhonon, phonon Boltzmann transport with three-phonon scattering and randomly sampled four-phonon processes, after a fit of force constants to given forces (18 atoms, 390 three-phonon q-points): 12 min on 16 vCPUs (AMD EPYC).", "Together these used 10 vCPU-hours."]}}